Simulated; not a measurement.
{"formula": "MgMnV4O12", "space_group": "C2", "property": "band gap", "method": {"name": "HSE06, without phonons or spin–orbit coupling", "program": "dft", "known_error": "In our tests on 44 magnetic insulators of 3d metals, HSE06 missed the measured gap, mostly an edge of absorption, by 0.7 eV on average, and was usually too wide."}, "notes": ["The least direct gap is taken within one spin.", "HSE06's band edges were sought on its k-mesh, at points where the ground state's bands lie at or near their edges, and where its own levels pointed to a narrower gap. So a place that symmetry doesn't fix is usually taken from those bands, and is only rough.", "Excitations within a partly filled d shell can absorb light far below this gap.", "Coordinates of k are in the reciprocal axes of the conventional cell.", "The remaining notes are on the crystal's structure and ground state.", "r²SCAN+U can choose the wrong magnetic order, or give one to a crystal that really has none."], "caution": "The crystal's structure or ground state is in some doubt; see the notes after the results.", "structure": {"cell": {"a": 10.07, "b": 9.054, "c": 5.814, "beta": 110.85}, "sites": [["Mg", "2a", 0, 0, 0], ["Mn", "2b", 0, 0.8253, 0.5], ["V", "4c", 0.2017, 0.3229, 0.9932], ["V", "4c", 0.2032, 0.5014, 0.4971], ["O", "4c", 0.1182, 0.9897, 0.383], ["O", "4c", 0.1196, 0.835, 0.8957], ["O", "4c", 0.1366, 0.407, 0.6996], ["O", "4c", 0.1413, 0.4191, 0.202], ["O", "4c", 0.1466, 0.1511, 0.9734], ["O", "4c", 0.1503, 0.6743, 0.4736]], "relaxed_in": "r²SCAN+U (U = 1.7 eV on Mn and 1 eV on V)", "starting_structure": "a calculated one from the Materials Project"}, "values": {"band_gap_eV": 2.83, "gap_type": "indirect", "valence_top_at": "zone-boundary point k = (0, 0, 0.5)", "conduction_bottom_at": "near k = (0.75, 0.04, −0.34)", "least_direct_gap_eV": 2.87, "least_direct_gap_at": "zone-boundary point k = (0, 0, 0.5)", "sizes_of_the_largest_moments_within_atomic_spheres_μB": {"Mn": 4.13}}, "ground_state": {"method": "r²SCAN+U", "program": "dft", "energy_above_hull_meV_per_atom": 0, "band_gap_eV": 1.92, "magnetic_order": "ferromagnetic", "kind_of_order_is_decided_in_this_method": false}, "notes_on_the_results": {"notes": ["Both edges belong to the majority spin.", "The remaining notes are on the crystal's structure and ground state.", "The crystal's relaxation began in space group P1 with 18 atoms in the primitive cell, and ended within 0.03 Å of the higher symmetry of space group C2.", "The magnetic order is undecided, since the lowest states are too close to rank with confidence.", "The gap depends on the order: in r²SCAN+U and on the same k-points, another state, with opposed spins and no net moment, has a gap that is 0.06 eV wider."]}, "run_times": {"this_property": ["HSE06 single point with band energies (18 atoms, 36 k-points, bands at 9 k-points, spin-polarised): 57 s on 16 vCPUs (AMD EPYC)."]}}